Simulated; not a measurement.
{"formula": "CaIrGaAl", "space_group": "Cmc2_1", "property": "orbital make-up of the electronic states", "method": {"name": "r²SCAN, with Löwdin's projections of the states", "program": "our DFT code", "known_error": "In our tests on 61 crystals, our DFT code and VASP agreed within 0.05 eV on a centre and 1 point on a share nine times in ten, but another choice of orbitals often changes a share by 10 to 60% of itself, and typically moves a centre by 0.1 eV, or by 0.3 for an early metal's d and 0.7 for a metal's p."}, "notes": ["Our DFT code projects the states on free atoms' orbitals, made orthogonal by Löwdin's method, and our own script averages over energy, so counts and shares are approximate.", "A shell's centre is the mean energy of the middle 80% of its filled states, over all its element's atoms, and its marks are the means around their 10% and 90% points. Its count includes its share of the bonds, so a formally empty shell has one too.", "Energies are from the Fermi level, and states are counted down to −12 eV, or −17 for Ga 4s, Ga 4p and Al 3p. A shell may have gaps between its marks, so its centre is a mean and needn't be a level. Weight in a distant band can pull a mark far out, and the centre too.", "Densities of states are of both spins, and are converged to about 5%, except beside narrow peaks and in dips. Those at the Fermi level are averaged over about 0.1 eV, so beside a steep edge they take in its tail.", "The rest of the states lies in shells that aren't named, such as most elements' outer s, or in no orbital, as between the atoms. Most metals' empty p shells aren't projected on, so their neighbours' counts and shares take in part of that weight.", "The empty d shell of Ca is projected on for the shares, and not for the counts.", "The d shell of Ca is wide enough to take in part of the neighbours' states, so its weight at the Fermi level can be too high.", "These states are calculated without spin–orbit coupling, which would split Ir 5d."], "structure": {"cell": {"a": 4.149, "b": 10.595, "c": 7.177}, "sites": [["Ca", "4a", 0, 0.0581, 0], ["Ir", "4a", 0, 0.2158, 0.4958], ["Ga", "4a", 0, 0.3386, 0.1923], ["Al", "4a", 0, 0.3259, 0.8076]], "relaxed_in": "r²SCAN", "starting_structure": "a calculated one from the Open Quantum Materials Database"}, "values": {"filled_shells": {"Ir 5d": {"electrons_per_atom": 8.3, "centre_eV": -2.78, "lower_mark_eV": -4.6, "upper_mark_eV": -1.3}, "Ga 4s": {"electrons_per_atom": 1.2, "centre_eV": -6.64, "lower_mark_eV": -9.0, "upper_mark_eV": -2.0}, "Ga 4p": {"electrons_per_atom": 2.4, "centre_eV": -3.03, "lower_mark_eV": -6.4, "upper_mark_eV": -0.5}, "Al 3p": {"electrons_per_atom": 2.2, "centre_eV": -3.16, "lower_mark_eV": -7.5, "upper_mark_eV": -0.4}}, "states_at_the_fermi_level_per_eV_per_atom": 0.46, "mean_states_per_eV_per_atom_in_ranges_from_the_fermi_level": {"−1.5 to 0 eV": 0.51, "−0.3 to 0 eV": 0.42, "0 to 0.3 eV": 0.48, "0 to 1.5 eV": 0.38}, "shares_at_the_fermi_level_percent": {"Ga 4p": 23, "Al 3p": 23, "Ir 5d": 23, "Ca 3d": 17, "Ga 4s": 3, "the rest": 11}, "states_at_the_fermi_level_per_eV_per_atom_of_its_element": {"Ca 3d": 0.32, "Ir 5d": 0.42, "Ga 4s": 0.048, "Ga 4p": 0.43, "Al 3p": 0.43}}, "ground_state": {"method": "r²SCAN", "program": "our DFT code", "energy_above_hull_meV_per_atom": 71, "magnetic_order": "none"}, "notes_on_the_results": {"notes": ["Within 1.5 eV of the Fermi level the density of states, per eV and atom and averaged over about 0.1 eV, is highest (0.66) at −0.60 eV. It stays above half of that from −1.53 to +1.13 eV, which reaches beyond those 1.5 eV. Within 1.5 eV of the Fermi level it is lowest (0.25) at the upper end of that range."]}, "run_times": {"this_property": ["Our DFT code, r²SCAN single point with density of states, 2 runs (8 atoms, 405 k-points, 2,601-point k-mesh for the density of states): 21 to 39 s each on 16 vCPUs (AMD EPYC).", "Of these, the runs added for the analysis of the shells (methods run: r²SCAN) used 5.6 vCPU-minutes.", "Of these, the runs added for the analysis of the Fermi level (methods run: r²SCAN) used 10 vCPU-minutes.", "A calculation may also rest on runs that weren't added for it."]}}